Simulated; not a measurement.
{"formula": "AgInGeSe4", "space_group": "I-4", "property": "electric field gradients and quadrupole couplings", "method": {"name": "r²SCAN+rVV10", "program": "dft", "known_error": "In our tests on 74 crystals, 83 quadrupole couplings of various elements lay typically 10% from the measured ones, and within 25% four times in five, though small ones can be far off."}, "notes": ["The gradients are for atoms at rest. Vzz is the tensor's principal value of largest size. A coupling is the size of eQVzz/h, for the isotope's tabulated quadrupole moment Q (Stone, IAEA, INDC(NDS)-0833, 2021).", "Spin–orbit coupling is left out, which can move the gradients at and beside In. In our tests it moved some heavy elements' by next to nothing, and Bi's in Bi₂Se₃ by over half.", "The remaining notes are on the crystal's structure and ground state.", "r²SCAN+rVV10 puts Cu's and Ag's filled d levels too high, so such a compound's gap is typically 0.6 to 1.1 eV too narrow, and can close."], "caution": "Some of these results are doubtful; see the notes after them.", "values": {"sites": {"Ag": {"Vzz_1e21_V_per_m2": 1.18, "asymmetry": 0.0}, "In": {"Vzz_1e21_V_per_m2": -0.97, "asymmetry": 0.0, "Vzz_axis": "along c", "isotope": "115In", "quadrupole_coupling_size_MHz": 18.2, "highest_NQR_line_MHz": 3.03}, "Ge": {"Vzz_1e21_V_per_m2": 2.03, "asymmetry": 0.0, "isotope": "73Ge", "quadrupole_coupling_size_MHz": 9.64, "highest_NQR_line_MHz": 1.61}, "Se": {"Vzz_1e21_V_per_m2": -26.8, "asymmetry": 0.97}}}, "structure": {"cell": {"a": 6.02, "c": 10.547}, "sites": [["Ag", "2a", 0, 0, 0], ["In", "2b", 0, 0, 0.5], ["Ge", "2c", 0, 0.5, 0.25], ["Se", "8g", 0.2435, 0.2524, 0.356]], "relaxed_in": "r²SCAN+rVV10", "starting_structure": "a calculated one from the Alexandria database"}, "ground_state": {"method": "r²SCAN+rVV10", "program": "dft", "energy_above_hull_meV_per_atom": 19, "magnetic_order": "none"}, "notes_on_the_results": {"notes": ["By Löwdin's projections, In's p orbital along the axis of Vzz holds 0.53 electrons, and the two across it 0.52 each on average. These counts move charge from anions to cations, so they compare only between sites with like neighbours, and to about 0.03 electron. In our tests an imbalance of under 0.2 electron followed the gradient poorly.", "Where the asymmetry is near 1, Vzz's sign and axis say little.", "The remaining notes are on the crystal's structure and ground state.", "The crystal lies 19 meV per atom above another structure of this formula, one from the Materials Project in space group I-4 too but with its atoms arranged differently."]}, "run_times": {"this_property": ["r²SCAN+rVV10 single point with electric field gradients (7 atoms, 200 k-points): 28 s on 4 vCPUs (AMD EPYC).", "r²SCAN+rVV10 single point (7 atoms, 200 k-points): 18 s on 4 vCPUs (AMD EPYC).", "Together these used 3.1 vCPU-minutes."]}}